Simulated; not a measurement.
{"formula": "Rb3SiS3", "space_group": "C2/m", "property": "spin–orbit splittings at the band edges", "method": {"name": "r²SCAN with spin–orbit coupling", "program": "dft", "known_error": "In our tests on 11 semiconductors with no atom heavier than tellurium, r²SCAN's split-off energies were typically 5% under the measured ones (in Carrier and Wei, arXiv:cond-mat/0403409), while its gaps are usually too narrow, and its spin splittings have had only one test against measurement (Sakano et al., arXiv:1205.3005)."}, "notes": ["The bands, and so the gap, were made self-consistent with spin–orbit coupling, with no atom moved.", "The crystal has an inversion, which with time reversal keeps every level twofold, so no band's spins are split.", "Coordinates of k are in the reciprocal axes of the conventional cell.", "The remaining notes are on the crystal's structure and ground state.", "The gap in r²SCAN+rVV10 is typically 20 to 30% too narrow, by our tests."], "values": {"r²SCAN_gap_without_the_coupling_eV": 3.26, "r²SCAN_gap_with_the_coupling_eV": 3.25, "valence_top_at": "near k = (0.29, 1, −0.04)", "conduction_bottom_at": "Γ", "valence_spin_splitting_meV": 0, "valence_spin_splitting_coefficient_α_eV_Å": 0, "conduction_spin_splitting_meV": 0, "conduction_spin_splitting_coefficient_α_eV_Å": 0}, "structure": {"cell": {"a": 8.873, "b": 12.675, "c": 8.246, "beta": 115.83}, "sites": [["Rb", "4e", 0.25, 0.25, 0], ["Rb", "4h", 0, 0.171, 0.5], ["Rb", "4i", 0.2747, 0, 0.314], ["Si", "4i", 0.3873, 0, 0.8503], ["S", "4i", 0.1492, 0, 0.861], ["S", "8j", 0.0933, 0.3616, 0.2894]], "relaxed_in": "r²SCAN+rVV10", "starting_structure": "a calculated one, made by putting other elements into a structure from the Materials Project or the Crystallography Open Database and relaxing it with the learned potential PET-OMat"}, "ground_state": {"method": "r²SCAN+rVV10", "program": "dft", "energy_above_hull_meV_per_atom": 0, "magnetic_order": "none"}, "notes_on_the_results": {"notes": ["Without the coupling, neither edge is a threefold level that lies clear of the other bands, so no split-off energy is given."]}, "run_times": {"this_property": ["r²SCAN single point, 2 runs (14 atoms): 9 s (3×3×3 k-mesh) and 15 s (84 k-points) on 4 vCPUs (AMD EPYC).", "r²SCAN single point with band energies (14 atoms, 3×3×3 k-mesh, bands at 75 k-points): 6 s on 16 vCPUs (AMD EPYC).", "r²SCAN single point with band energies, 2 runs (14 atoms, 3×3×3 k-mesh): 9 s (bands at 10 k-points) and 14 s (bands at 25 k-points) on 4 vCPUs (AMD EPYC).", "r²SCAN+SOC single point with band energies (14 atoms, 3×3×3 k-mesh, with a search for the band edges over many further k-points): 12 s on 16 vCPUs (AMD EPYC).", "Together these used 7.9 vCPU-minutes."]}}